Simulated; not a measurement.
{"subject": "A step of wet etching: the Si–Si bond of SiH(OSiH₃)₂–SiH₃, attacked in water by water, helped by NH₃, with 3 further water molecules", "context": "The cluster is a free molecule that stands for one site of silicon's native oxide, with no lattice to hold it. The etchant is met in ammonia and the SC-1 clean. Clusters and etchants are crossed systematically, so this needn't be a workable etch, and one step's rate isn't a film's etch rate.", "cluster_smiles": "[SiH3]O[SiH:1](O[SiH3])[SiH3:2]", "etchant_smiles": "[OH2:3].N", "numbered_atoms": "1 is the centre, 2 leaves it, and 3 or an atom like it attacks. Protons on N, O, S and halogens are free to move, so the names are of the starting forms.", "total_charge": 0, "method": {"search": "A learned potential (OrbMol-v2), with a correction for the solvent that we fitted to DFT, searched at random for the complexes, intermediates and saddles, with protons passing directly or by way of the other molecules. It kept only paths on which the named etchant breaks the named bond, though a water may bind the centre too, and which leave the cluster's other bonds whole. So an attack by another of the molecules, on another bond or on a capping group may be faster. Most of that search ran on a quicker network that we taught to copy the potential, which then refined the lowest. All structures are closed shells, so no path by way of radicals, or of the solid's own electrons and holes, was searched.", "structures_and_vibrations": "B3LYP-D4 in PySCF, in a C-PCM continuum of water with SMD's radii (but at least 2 Å for metals), then converged the lowest candidates, followed each saddle downhill to both its ends by relaxations in short steps, and gave the vibrations, by differences of its forces. Its basis is def2-SVP on H to F, and def2-TZVP on heavier atoms without the main groups' f functions, with diffuse functions on N, chalcogens and halogens. Every structure, vibration and energy here is from DFT or beyond. ", "energies": "Final energies are single points by PySCF, in the def2-TZVPD basis with density fitting, in SMD's continuum of water at 25 °C, with SMD18's radii for Br and I and at least 2 Å for each metal. Elements past Kr have def2's scalar-relativistic core potentials, and there is no other relativity, no spin–orbit coupling and no counterpoise correction. The second continuum is C-PCM, with 1.2 times the van der Waals radii (1.32 Å for H, and at least 2.4 Å for metals) and no surface tensions. The values in a vacuum are on the same structures. There most ions with two or more negative charges don't bind their last electrons, which only the basis holds in. CCSD(T) is a composite estimate of its basis limit in a vacuum, with ωB97M-V's solvation energy added: Hartree–Fock in quadruple zeta, MP2's correlation extrapolated from triple and quadruple zeta (both by PySCF), and Psi4's DLPNO-CCSD(T) less its local MP2 in triple zeta, with its normal cut-offs, but for a tight one on pairs and looser ones on triples. The bases are jun-cc-pV(n+d)Z for H, B to F and Al to Cl, cc-pwCVnZ for the d block, and aug-cc-pwCVnZ less its highest diffuse shell for the heavier p block, with core potentials from Cu on. The d block's outer cores and the heavier p block's d shells are correlated, and other cores are frozen. On 14 small reactions of ours, the local approximation was 0.014 eV (0.6% of their mean size) from canonical CCSD(T) on average, and at most 0.04 eV (3%), and bound every complex a little too weakly.", "charges_and_bond_orders": "Charges, Wiberg's bond orders (both in intrinsic atomic orbitals) and frontier levels are ωB97M-V's in SMD. Atoms are numbered by their lines in that point's own structure, and angles are in degrees.", "free_energies": "A free energy adds to each method's energy the zero-point and thermal terms of a rigid rotor and harmonic oscillator, with Grimme's free-rotor entropy for soft modes, at 1 mol/L. Each state is the lowest arrangement that was found for it, with no symmetry number or entropy of conformers, so values are for one bond. Changes of conformer and of hydrogen bonds, the moves of protons away from an intermediate's centre or within the reactants' and products' complexes, and a metal's uptake of water are all taken to be fast.", "barriers_and_rates": "The barrier is the largest rise in free energy along the path, from the separate reactants, their complex, or any intermediate that is reached before that rise's top. B3LYP-D4, with estimated thermal terms, judges which minima off the path are so reached. But where such a minimum seemed deep enough to raise the barrier, and its way in lay within about 30 kJ/mol of that top, ωB97M-V at 25 °C settles it for all methods. Every method's barrier is along the path that is lowest by ωB97M-V, which needn't be its own lowest. Rates are Eyring's, with no tunnelling or recrossing. The continuum is that of pure water at 25 °C at every temperature, which is a rough stand-in for a hot or concentrated bath, and its own entropy is counted in the energy. Bringing molecules together costs a gas's entropy here, so a barrier from the separate reactants probably grows too fast with temperature, by roughly 15 kJ/mol in 100 K, and these rates give no reliable activation energy."}, "known_errors": "These calculations missed their check against measurements, in every method. On 31 measured rates of molecules in water, ωB97M-V's barriers are 13 kJ/mol (17%) off on average, which is over a hundredfold in rate. It orders 49 of 53 clearly different pairs of molecules' rates rightly, but its differences are about as far off as the measured ones are large. Against 19 etch rates of Si, Ge and their compounds, each taken as one site's barrier, it's 27 kJ/mol (30%) off, and orders only 16 of 21 clear pairs rightly, so it doesn't predict selectivities. Its 22 activation energies are 30 kJ/mol (51%) too low on average. No molecule tested an oxidation, fluoride's attack on Si, or any bond of Si or Ge but Si–O, and nothing tested HfO₂, ZrO₂, a low-k film or any III–V compound but AlN. For Si–Si and Si–H bonds, ωB97M-V's barriers are 4 kJ/mol (5%) off on average against five etch rates of silicon, in baths with no oxidant. Water's own path also runs in such a bath, so a barrier above water's doesn't mean that this etchant slows the step. In our own tests, three new searches in place of the one, with an earlier and less thorough way of following them up, moved 102 barriers by 4 kJ/mol (6%) on average, 13 of them by over 10, and by at most 26. Converging and vibrating the structures again in a triple-zeta basis on every atom moved 21 smaller cases' barriers by 1.2 kJ/mol (1.4%) on average, and by at most 4. The forces leave out the grid's response. Adding it, on a finer grid, moved 34 structures' free energies by 0.3 kJ/mol on average (0.4% of a typical barrier), and by at most 3.", "separate_reactants": {"about": "The zero of every level is the cluster alone at 1 mol/L, and the etchant together with its waters at 1 mol/L, each in the continuum.", "cluster": {"centre": "Si3", "centre's_charge": 1.24, "centre's_neighbours": [{"atoms": "Si3–Si4", "group": "SiH₃, which leaves", "length_ang": 2.351, "bond_order": 0.93, "charge": 0.31}, {"atoms": "Si3–O2", "group": "O(Si)", "length_ang": 1.641, "bond_order": 0.73, "charge": -1.01, "hydrogen_bonds_accepted": 0, "angle_from_the_leaving_atom": 110}, {"atoms": "Si3–O5", "group": "O(Si)", "length_ang": 1.641, "bond_order": 0.73, "charge": -1.01, "hydrogen_bonds_accepted": 0, "angle_from_the_leaving_atom": 110}, {"atoms": "Si3–H10", "group": "H", "length_ang": 1.479, "bond_order": 0.88, "charge": -0.18, "angle_from_the_leaving_atom": 114}], "highest_filled_eV": -9.711, "lowest_empty_eV": 0.897}, "etchant_with_its_waters": {"molecules": "NH₃ + 4 H₂O", "highest_filled_eV": -10.638, "imaginary_modes_counted_as_real_per_cm": ["34i"]}}, "mechanism": "associative: the centre takes a new group, and the bond breaks afterwards", "lowest_path_found": [{"point": "the reactants' complex", "molecules": "Si₄H₁₀O₂ + NH₃ + 4 H₂O", "free_energy_at_25_C_kJ_per_mol": {"ωB97M-V": 33.7, "PBE0-D3(BJ)": 32.1, "r²SCAN-D4": 32.3, "LC-ωPBE-D3(BJ)": 33.6, "ωB97M-V in C-PCM": 40.8}, "energy_without_thermal_terms_by_ωB97M-V_kJ_per_mol": -31.0, "centre": "Si3", "centre's_charge": 1.21, "centre's_neighbours": [{"atoms": "Si3–Si6", "group": "SiH₃, which leaves", "length_ang": 2.344, "bond_order": 0.95, "charge": 0.35}, {"atoms": "Si3–O2", "group": "O(Si)", "length_ang": 1.656, "bond_order": 0.71, "charge": -1.0, "hydrogen_bonds_accepted": 1, "angle_from_the_leaving_atom": 108}, {"atoms": "Si3–O4", "group": "O(Si)", "length_ang": 1.639, "bond_order": 0.74, "charge": -1.01, "hydrogen_bonds_accepted": 0, "angle_from_the_leaving_atom": 110}, {"atoms": "Si3–H15", "group": "H", "length_ang": 1.484, "bond_order": 0.87, "charge": -0.18, "angle_from_the_leaving_atom": 114}], "imaginary_modes_counted_as_real_per_cm": ["13i"]}, {"point": "saddle 1", "what": "Between the two ends of its descents, Si3–O7 forms and H22 moves from O7 to N8.", "unstable_mode_per_cm": "661i", "that_mode_mostly_changes": ["N8–H22", "O7–H22"], "free_energy_at_25_C_kJ_per_mol": {"ωB97M-V": 51.6, "PBE0-D3(BJ)": 50.3, "r²SCAN-D4": 44.5, "LC-ωPBE-D3(BJ)": 48.0, "ωB97M-V in C-PCM": 56.6}, "energy_without_thermal_terms_by_ωB97M-V_kJ_per_mol": -12.3, "centre": "Si3", "centre's_charge": 1.19, "centre's_neighbours": [{"atoms": "Si3–Si6", "group": "SiH₃, which leaves", "length_ang": 2.349, "bond_order": 0.92, "charge": 0.3}, {"atoms": "Si3–O2", "group": "O(Si)", "length_ang": 1.759, "bond_order": 0.54, "charge": -1.02, "hydrogen_bonds_accepted": 1, "angle_from_the_leaving_atom": 92}, {"atoms": "Si3–O4", "group": "O(Si)", "length_ang": 1.667, "bond_order": 0.69, "charge": -1.0, "hydrogen_bonds_accepted": 0, "angle_from_the_leaving_atom": 118}, {"atoms": "Si3–O7", "group": "OH₂", "length_ang": 2.061, "bond_order": 0.33, "charge": -0.76, "hydrogen_bonds_accepted": 1, "angle_from_the_leaving_atom": 88}, {"atoms": "Si3–H15", "group": "H", "length_ang": 1.477, "bond_order": 0.87, "charge": -0.19, "angle_from_the_leaving_atom": 125}], "other_changing_bonds": [{"atoms": "O7–H22", "length_ang": 1.169, "bond_order": 0.47}, {"atoms": "N8–H22", "length_ang": 1.343, "bond_order": 0.39}]}, {"point": "intermediate 1", "what": "an adduct", "molecules": "Si₄H₁₁O₃⁻ + NH₄⁺ + 3 H₂O", "free_energy_at_25_C_kJ_per_mol": {"ωB97M-V": 30.8, "PBE0-D3(BJ)": 29.1, "r²SCAN-D4": 25.3, "LC-ωPBE-D3(BJ)": 30.6, "ωB97M-V in C-PCM": 35.1}, "energy_without_thermal_terms_by_ωB97M-V_kJ_per_mol": -48.5, "centre": "Si3", "centre's_charge": 1.22, "centre's_neighbours": [{"atoms": "Si3–Si6", "group": "SiH₃, which leaves", "length_ang": 2.354, "bond_order": 0.9, "charge": 0.28}, {"atoms": "Si3–O2", "group": "O(Si)", "length_ang": 1.832, "bond_order": 0.48, "charge": -1.02, "hydrogen_bonds_accepted": 1, "angle_from_the_leaving_atom": 93}, {"atoms": "Si3–O4", "group": "O(Si)", "length_ang": 1.821, "bond_order": 0.48, "charge": -1.02, "hydrogen_bonds_accepted": 1, "angle_from_the_leaving_atom": 88}, {"atoms": "Si3–O9", "group": "OH", "length_ang": 1.703, "bond_order": 0.68, "charge": -0.88, "hydrogen_bonds_accepted": 1, "angle_from_the_leaving_atom": 122}, {"atoms": "Si3–H15", "group": "H", "length_ang": 1.5, "bond_order": 0.81, "charge": -0.23, "angle_from_the_leaving_atom": 120}]}, {"point": "saddle 2", "what": "Between the two ends of its descents, Si3–Si6 breaks.", "unstable_mode_per_cm": "127i", "that_mode_mostly_changes": ["Si3–Si6"], "free_energy_at_25_C_kJ_per_mol": {"ωB97M-V": 48.7, "PBE0-D3(BJ)": 50.4, "r²SCAN-D4": 48.7, "LC-ωPBE-D3(BJ)": 61.5, "ωB97M-V in C-PCM": 55.0}, "energy_without_thermal_terms_by_ωB97M-V_kJ_per_mol": -23.7, "centre": "Si3", "centre's_charge": 1.53, "centre's_neighbours": [{"atoms": "Si3–Si6", "group": "SiH₃, which leaves", "length_ang": 2.988, "bond_order": 0.33, "charge": -0.19}, {"atoms": "Si3–O2", "group": "O(Si)", "length_ang": 1.656, "bond_order": 0.68, "charge": -1.0, "hydrogen_bonds_accepted": 1, "angle_from_the_leaving_atom": 88}, {"atoms": "Si3–O4", "group": "O(Si)", "length_ang": 1.688, "bond_order": 0.62, "charge": -1.01, "hydrogen_bonds_accepted": 1, "angle_from_the_leaving_atom": 170}, {"atoms": "Si3–O7", "group": "OH", "length_ang": 1.666, "bond_order": 0.72, "charge": -0.87, "hydrogen_bonds_accepted": 1, "angle_from_the_leaving_atom": 86}, {"atoms": "Si3–H15", "group": "H", "length_ang": 1.472, "bond_order": 0.82, "charge": -0.19, "angle_from_the_leaving_atom": 70}]}, {"point": "intermediate 2", "what": "an intermediate with the bond broken and a new group on the centre", "molecules": "Si₃H₈O₃ + SiH₃⁻ + NH₄⁺ + 3 H₂O", "free_energy_at_25_C_kJ_per_mol": {"ωB97M-V": 18.1, "PBE0-D3(BJ)": 19.1, "r²SCAN-D4": 15.0, "LC-ωPBE-D3(BJ)": 32.2, "ωB97M-V in C-PCM": 23.7}, "energy_without_thermal_terms_by_ωB97M-V_kJ_per_mol": -41.8, "centre": "Si3", "centre's_charge": 1.68, "centre's_neighbours": [{"atoms": "Si3–Si6", "group": "SiH₃, which leaves", "length_ang": 4.171, "bond_order": 0, "charge": -0.22}, {"atoms": "Si3–O2", "group": "O(Si)", "length_ang": 1.629, "bond_order": 0.74, "charge": -1.01, "hydrogen_bonds_accepted": 0, "angle_from_the_leaving_atom": 149}, {"atoms": "Si3–O4", "group": "O(Si)", "length_ang": 1.63, "bond_order": 0.73, "charge": -1.01, "hydrogen_bonds_accepted": 0, "angle_from_the_leaving_atom": 79}, {"atoms": "Si3–O7", "group": "OH", "length_ang": 1.64, "bond_order": 0.74, "charge": -0.9, "hydrogen_bonds_accepted": 2, "angle_from_the_leaving_atom": 44}, {"atoms": "Si3–H15", "group": "H", "length_ang": 1.468, "bond_order": 0.84, "charge": -0.21, "angle_from_the_leaving_atom": 95}]}, {"point": "saddle 3", "what": "Between the two ends of its descents, H22 moves from O7 to Si6.", "unstable_mode_per_cm": "727i", "that_mode_mostly_changes": ["Si6–H22", "O7–H22"], "free_energy_at_25_C_kJ_per_mol": {"ωB97M-V": 15.8, "PBE0-D3(BJ)": 13.9, "r²SCAN-D4": 6.2, "LC-ωPBE-D3(BJ)": 27.1, "ωB97M-V in C-PCM": 20.9}, "energy_without_thermal_terms_by_ωB97M-V_kJ_per_mol": -35.8, "note": "By ωB97M-V, with the thermal terms, it lies under a neighbouring minimum, and so is no barrier from that side.", "centre": "Si3", "centre's_charge": 1.67, "centre's_neighbours": [{"atoms": "Si3–Si6", "group": "SiH₃, which leaves", "length_ang": 4.091, "bond_order": 0, "charge": -0.09}, {"atoms": "Si3–O2", "group": "O(Si)", "length_ang": 1.634, "bond_order": 0.73, "charge": -1.01, "hydrogen_bonds_accepted": 0, "angle_from_the_leaving_atom": 150}, {"atoms": "Si3–O4", "group": "O(Si)", "length_ang": 1.637, "bond_order": 0.72, "charge": -1.02, "hydrogen_bonds_accepted": 0, "angle_from_the_leaving_atom": 80}, {"atoms": "Si3–O7", "group": "OH", "length_ang": 1.628, "bond_order": 0.78, "charge": -0.94, "hydrogen_bonds_accepted": 2, "angle_from_the_leaving_atom": 42}, {"atoms": "Si3–H15", "group": "H", "length_ang": 1.471, "bond_order": 0.84, "charge": -0.21, "angle_from_the_leaving_atom": 96}], "other_changing_bonds": [{"atoms": "Si6–H22", "length_ang": 1.945, "bond_order": 0.43}, {"atoms": "O7–H22", "length_ang": 1.148, "bond_order": 0.47}]}, {"point": "the products' complex", "molecules": "Si₃H₇O₃⁻ + SiH₄ + NH₄⁺ + 3 H₂O", "free_energy_at_25_C_kJ_per_mol": {"ωB97M-V": -101.7, "PBE0-D3(BJ)": -86.6, "r²SCAN-D4": -102.4, "LC-ωPBE-D3(BJ)": -94.5, "ωB97M-V in C-PCM": -94.9}, "energy_without_thermal_terms_by_ωB97M-V_kJ_per_mol": -161.1, "centre": "Si3", "centre's_charge": 1.63, "centre's_neighbours": [{"atoms": "Si3–Si6", "group": "SiH₄, which leaves", "length_ang": 4.07, "bond_order": 0, "charge": 0.57}, {"atoms": "Si3–O2", "group": "O(Si)", "length_ang": 1.653, "bond_order": 0.68, "charge": -1.02, "hydrogen_bonds_accepted": 0}, {"atoms": "Si3–O4", "group": "O(Si)", "length_ang": 1.655, "bond_order": 0.69, "charge": -1.02, "hydrogen_bonds_accepted": 0}, {"atoms": "Si3–O10", "group": "O", "length_ang": 1.592, "bond_order": 0.93, "charge": -1.03, "hydrogen_bonds_accepted": 3}, {"atoms": "Si3–H15", "group": "H", "length_ang": 1.476, "bond_order": 0.83, "charge": -0.23}]}], "barrier": {"at_25_C_kJ_per_mol": {"ωB97M-V": 51.6, "PBE0-D3(BJ)": 50.4, "r²SCAN-D4": 48.7, "LC-ωPBE-D3(BJ)": 61.5, "ωB97M-V in C-PCM": 56.6}, "range_over_the_methods_kJ_per_mol": 12.8, "that_range_as_percent_of_ωB97M-V's_barrier": 25, "by_ωB97M-V_it_runs": "from the separate reactants to saddle 1", "its_parts_by_ωB97M-V_kJ_per_mol": {"energy_in_a_vacuum": 7.1, "the_continuum": -19.4, "zero_point_energy": 3.7, "thermal_enthalpy": -2.6, "minus_T_times_entropy": 62.8}, "the_same_rise_by_the_structures'_B3LYP-D4_kJ_per_mol": 58.1}, "rates": [{"celsius": 25, "barrier_by_ωB97M-V_kJ_per_mol": 51.6, "log10_of_the_rate_per_second_with_1_mol_per_L_of_etchant": {"ωB97M-V": 3.8, "PBE0-D3(BJ)": 4.0, "r²SCAN-D4": 4.3, "LC-ωPBE-D3(BJ)": 2.0, "ωB97M-V in C-PCM": 2.9}, "log10_of_the_dilute_rate_constant_from_the_separate_reactants_by_ωB97M-V_L_per_mol_s": 3.8}, {"celsius": 80, "barrier_by_ωB97M-V_kJ_per_mol": 63.1, "log10_of_the_rate_per_second_with_1_mol_per_L_of_etchant": {"ωB97M-V": 3.5, "PBE0-D3(BJ)": 3.7, "r²SCAN-D4": 4.0, "LC-ωPBE-D3(BJ)": 2.1, "ωB97M-V in C-PCM": 2.8}}], "another_path": {"mechanism": "associative: the centre takes a new group, and the bond breaks afterwards", "points": ["the reactants' complex", "saddle 1", "intermediate 1", {"point": "saddle 4", "what": "Between the two ends of its descents, Si3–Si6 breaks and H23 moves from O7 to Si6.", "unstable_mode_per_cm": "126i", "that_mode_mostly_changes": ["Si3–Si6"], "free_energy_at_25_C_kJ_per_mol": {"ωB97M-V": 50.6, "PBE0-D3(BJ)": 52.5, "r²SCAN-D4": 49.4, "LC-ωPBE-D3(BJ)": 63.6, "ωB97M-V in C-PCM": 56.4}, "energy_without_thermal_terms_by_ωB97M-V_kJ_per_mol": -24.2, "centre": "Si3", "centre's_charge": 1.54, "centre's_neighbours": [{"atoms": "Si3–Si6", "group": "SiH₃, which leaves", "length_ang": 2.986, "bond_order": 0.34, "charge": -0.19}, {"atoms": "Si3–O2", "group": "O(Si)", "length_ang": 1.69, "bond_order": 0.62, "charge": -1.01, "hydrogen_bonds_accepted": 1, "angle_from_the_leaving_atom": 170}, {"atoms": "Si3–O4", "group": "O(Si)", "length_ang": 1.644, "bond_order": 0.71, "charge": -1.01, "hydrogen_bonds_accepted": 0, "angle_from_the_leaving_atom": 89}, {"atoms": "Si3–O7", "group": "OH", "length_ang": 1.678, "bond_order": 0.68, "charge": -0.85, "hydrogen_bonds_accepted": 2, "angle_from_the_leaving_atom": 85}, {"atoms": "Si3–H15", "group": "H", "length_ang": 1.469, "bond_order": 0.83, "charge": -0.2, "angle_from_the_leaving_atom": 71}]}, "the products' complex"], "barrier_at_25_C_kJ_per_mol": {"ωB97M-V": 51.6, "PBE0-D3(BJ)": 52.5, "r²SCAN-D4": 49.4, "LC-ωPBE-D3(BJ)": 63.6, "ωB97M-V in C-PCM": 56.6}}, "net_reaction": {"about": "That bond's reaction with the neutral reagent, between separate molecules in the continuum with no explicit water, each at 1 mol/L but for water, which is pure. Against eight measured equilibria, ωB97M-V's net reactions are 28 kJ/mol (109%) too favourable for the four in which HF replaces a borate's OH, and 6 (47%) off on average for the rest.", "smiles": "O + [SiH3]O[SiH]([SiH3])O[SiH3] >> O[SiH](O[SiH3])O[SiH3] + [SiH4]", "free_energy_at_25_C_kJ_per_mol": {"ωB97M-V": -132.9, "PBE0-D3(BJ)": -111.3, "r²SCAN-D4": -126.8, "LC-ωPBE-D3(BJ)": -117.4, "CCSD(T)": -127.8, "ωB97M-V in C-PCM": -136.9}, "energy_without_thermal_terms_by_ωB97M-V_kJ_per_mol": -119.0}, "starts_in_the_search": 9741, "series": ["SiH–SiH₃, with SiH₃ or OSiH₃ on the centre, in which what changes is the number of OSiH₃ groups on the centre", "SiH(OSiH₃)₂–SiH₃ with each etchant"], "structures_ang": {"the separate cluster": ["Si -0.130 -2.521 0.706", "O -0.187 -1.541 -0.617", "Si -0.222 -0.019 -1.230", "Si -2.047 1.151 -0.322", "O 1.175 0.759 -0.861", "Si 2.127 1.476 0.278", "H 1.213 -2.439 1.330", "H -1.158 -2.097 1.688", "H -0.397 -3.907 0.261", "H -0.267 -0.149 -2.703", "H -3.322 0.463 -0.657", "H -2.097 2.537 -0.858", "H -1.918 1.218 1.158", "H 3.106 2.340 -0.419", "H 1.288 2.294 1.187", "H 2.836 0.436 1.060"], "the reactants' complex": ["Si -1.700 1.999 2.665", "O -1.651 0.838 1.478", "Si -1.675 -0.807 1.293", "O -0.131 -1.331 1.129", "Si 1.451 -1.049 1.506", "Si -2.908 -1.315 -0.634", "O 3.254 0.822 -1.618", "N 0.333 -2.719 -1.820", "O 2.042 2.735 -0.040", "O 0.675 -0.030 -2.380", "O -0.427 1.974 -0.926", "H -1.566 1.347 3.990", "H -2.989 2.721 2.579", "H -0.576 2.934 2.433", "H -2.243 -1.392 2.534", "H 1.643 0.387 1.820", "H 1.822 -1.866 2.687", "H 2.283 -1.437 0.348", "H -2.394 -0.558 -1.801", "H -2.835 -2.771 -0.924", "H -4.331 -0.946 -0.406", "H 2.905 1.546 -1.041", "H 3.738 1.275 -2.324", "H 0.124 -2.861 -0.829", "H 1.194 -3.233 -2.015", "H -0.409 -3.182 -2.349", "H 1.113 2.503 -0.304", "H 2.114 2.453 0.884", "H 0.546 -1.001 -2.165", "H 1.614 0.171 -2.174", "H -0.904 1.613 -0.158", "H -0.114 1.181 -1.437"], "saddle 1": ["Si -0.211 -2.746 2.199", "O -0.692 -1.837 0.918", "Si 0.154 -0.618 -0.025", "O 1.671 -1.044 0.521", "Si 3.195 -0.489 0.751", "Si -0.956 1.124 1.093", "O 0.994 0.819 -1.241", "N 2.152 2.927 -0.518", "O -3.224 -2.010 -0.094", "O -3.280 -0.248 -2.216", "O -1.390 1.804 -2.461", "H 0.392 -1.913 3.271", "H -1.415 -3.421 2.746", "H 0.772 -3.787 1.803", "H -0.254 -1.187 -1.325", "H 3.177 0.796 1.495", "H 3.894 -0.282 -0.541", "H 3.928 -1.502 1.545", "H -2.419 1.052 0.825", "H -0.780 0.924 2.561", "H -0.511 2.508 0.777", "H 1.543 1.793 -0.899", "H 1.506 0.445 -1.977", "H 3.129 2.951 -0.821", "H 1.685 3.745 -0.918", "H 2.143 3.035 0.500", "H -2.329 -1.984 0.326", "H -3.830 -1.699 0.595", "H -3.239 -0.872 -1.449", "H -3.239 -0.818 -2.999", "H -0.545 1.476 -2.089", "H -2.022 1.059 -2.353"], "intermediate 1": ["Si 0.659 3.501 -1.156", "O 0.503 2.093 -0.341", "Si -0.552 0.653 -0.753", "O -1.617 -0.775 -1.134", "Si -2.778 -0.824 -2.287", "Si 1.307 -0.684 -1.298", "O -1.360 -3.161 0.160", "N -0.536 -1.571 2.356", "O -1.203 0.690 0.821", "O 2.232 -1.018 2.457", "O 2.205 1.610 1.701", "H -0.618 4.266 -1.195", "H 1.687 4.332 -0.478", "H 1.092 3.281 -2.564", "H -1.233 1.458 -1.819", "H -2.223 -0.585 -3.647", "H -3.840 0.191 -2.050", "H -3.401 -2.173 -2.269", "H 1.232 -1.056 -2.744", "H 2.645 -0.057 -1.098", "H 1.319 -1.972 -0.548", "H -0.666 -3.666 -0.288", "H -1.427 -2.312 -0.350", "H -0.897 -0.693 1.922", "H -0.759 -2.343 1.693", "H -0.854 1.442 1.323", "H 0.498 -1.468 2.471", "H -0.981 -1.737 3.262", "H 2.639 -1.036 3.336", "H 2.247 -0.064 2.185", "H 3.083 1.880 1.395", "H 1.598 1.797 0.937"], "saddle 2": ["Si 0.391 -1.938 -1.385", "O -0.113 -0.432 -0.892", "Si 0.630 1.039 -0.732", "O -0.339 1.673 0.496", "Si -1.311 2.995 0.662", "Si 2.275 0.367 -3.135", "O 2.064 0.998 0.114", "N -0.554 -0.357 2.562", "O -2.478 -2.224 1.643", "O 2.196 -0.931 2.162", "O -2.880 -0.387 -0.350", "H -0.614 -2.873 -0.821", "H 1.724 -2.266 -0.838", "H 0.385 -2.066 -2.859", "H 0.398 2.034 -1.792", "H -2.098 3.223 -0.575", "H -2.223 2.734 1.799", "H -0.499 4.204 0.947", "H 3.167 -0.677 -3.791", "H 3.085 1.613 -3.469", "H 1.215 0.491 -4.217", "H 2.788 0.705 -0.467", "H 0.432 -0.700 2.551", "H -1.217 -1.112 2.272", "H -0.794 -0.027 3.502", "H -0.611 0.429 1.890", "H -2.068 -3.006 1.242", "H -2.723 -1.648 0.878", "H 2.250 -0.221 1.485", "H 2.787 -0.647 2.875", "H -1.932 -0.332 -0.595", "H -3.333 -0.660 -1.163"], "intermediate 2": ["Si -1.089 -1.098 -3.203", "O -0.577 0.435 -2.868", "Si -0.189 1.538 -1.735", "O -1.537 2.142 -1.045", "Si -2.536 2.175 0.268", "Si 1.226 2.408 2.091", "O 0.719 0.771 -0.604", "N -0.429 -1.491 0.853", "O 0.291 -0.955 3.548", "O 2.468 -1.220 -1.411", "O 1.109 -3.432 -0.540", "H 0.059 -1.902 -3.681", "H -2.124 -1.023 -4.259", "H -1.659 -1.719 -1.983", "H 0.525 2.638 -2.395", "H -2.526 3.537 0.848", "H -2.086 1.192 1.281", "H -3.907 1.836 -0.183", "H 2.526 3.092 2.490", "H 0.282 3.570 2.369", "H 0.996 1.675 3.417", "H 0.951 1.308 0.270", "H -0.105 -0.654 0.334", "H -0.169 -1.382 1.858", "H 0.036 -2.324 0.430", "H -1.446 -1.576 0.763", "H 1.068 -1.435 3.878", "H 0.582 -0.022 3.497", "H 1.911 -0.473 -1.089", "H 3.329 -1.098 -0.984", "H 0.652 -3.822 -1.301", "H 1.649 -2.692 -0.915"], "saddle 3": ["Si -0.981 -0.792 -3.329", "O -0.666 0.732 -2.789", "Si -0.239 1.691 -1.536", "O -1.587 2.234 -0.782", "Si -2.584 2.079 0.520", "Si 1.225 2.111 2.261", "O 0.676 0.832 -0.499", "N -0.381 -1.585 0.647", "O 0.384 -1.424 3.389", "O 2.540 -0.911 -1.495", "O 1.324 -3.281 -0.876", "H 0.257 -1.395 -3.874", "H -2.004 -0.702 -4.396", "H -1.491 -1.633 -2.219", "H 0.454 2.863 -2.094", "H -2.619 3.363 1.258", "H -2.103 1.000 1.415", "H -3.947 1.750 0.036", "H 1.168 1.207 3.486", "H 2.522 2.832 2.574", "H 0.232 3.165 2.712", "H 0.920 1.310 0.515", "H -0.078 -0.677 0.240", "H -0.155 -1.592 1.665", "H 0.134 -2.342 0.148", "H -1.390 -1.702 0.514", "H 0.658 -0.490 3.465", "H -0.327 -1.524 4.042", "H 1.920 -0.245 -1.108", "H 3.384 -0.767 -1.042", "H 0.930 -3.634 -1.688", "H 1.821 -2.473 -1.161"], "the products' complex": ["Si 1.465 1.768 -2.207", "O 1.589 0.331 -1.425", "Si 1.644 -0.414 0.049", "O 2.331 0.673 1.092", "Si 1.971 1.965 2.044", "Si -0.188 -1.691 -3.353", "O -0.882 -3.293 0.235", "N -2.004 0.507 -0.055", "O -2.504 1.189 2.674", "O 0.202 -0.876 0.538", "O -0.472 -0.585 3.085", "H 2.299 1.726 -3.430", "H 1.928 2.871 -1.327", "H 0.052 2.017 -2.585", "H 2.611 -1.521 -0.086", "H 2.901 3.073 1.719", "H 2.137 1.598 3.471", "H 0.576 2.413 1.809", "H -0.942 -2.600 -4.255", "H 0.702 -2.501 -2.489", "H -1.150 -0.927 -2.529", "H -0.397 -3.749 -0.467", "H -0.437 -2.403 0.313", "H -2.349 0.843 0.870", "H -1.102 -0.051 0.114", "H -1.817 1.305 -0.669", "H -1.810 0.525 2.925", "H -3.328 0.852 3.056", "H 0.617 -0.760 -4.181", "H -2.711 -0.090 -0.495", "H -0.741 -1.452 3.421", "H -0.191 -0.743 2.135"], "saddle 4": ["Si -2.014 -1.097 1.615", "O -1.259 -0.800 0.177", "Si 0.280 -1.175 -0.414", "O 0.832 -2.070 0.850", "Si 2.280 -2.563 1.471", "Si 2.774 -1.868 -1.901", "O 0.848 0.402 -0.496", "N -0.053 2.336 1.393", "O -2.779 2.639 0.883", "O -2.707 1.078 -1.359", "O -0.357 2.237 -2.283", "H -3.387 -0.553 1.505", "H -1.307 -0.420 2.730", "H -2.085 -2.552 1.893", "H -0.089 -1.860 -1.659", "H 3.230 -1.433 1.594", "H 1.968 -3.081 2.827", "H 2.887 -3.653 0.674", "H 2.490 -3.311 -2.288", "H 4.293 -1.940 -1.817", "H 2.648 -1.239 -3.283", "H 0.319 1.651 0.702", "H 1.786 0.423 -0.754", "H 0.083 1.967 2.341", "H 0.457 3.221 1.306", "H -1.079 2.498 1.221", "H -3.041 3.543 0.654", "H -2.850 2.123 0.038", "H -1.962 1.529 -1.821", "H -2.263 0.337 -0.895", "H 0.139 1.607 -1.716", "H -0.083 2.025 -3.189"]}, "run_times": ["search by a learned potential (OrbMol-v2) plus a model of solvation (32 atoms): 926 s on 32 vCPUs (AMD EPYC).", "convergence of saddles, with the descents to their ends, by B3LYP-D4 in C-PCM water, in PySCF, 4 runs (32 atoms): 605 to 1,061 s each on 16 vCPUs (AMD EPYC, Intel Xeon).", "relaxation of the lowest candidates by B3LYP-D4 in C-PCM water, in PySCF, 4 runs (32 atoms): 544 to 826 s each on 16 vCPUs (AMD EPYC).", "vibrations by B3LYP-D4 in C-PCM water, in PySCF, 8 runs (32 atoms): 586 to 1,038 s each on 32 vCPUs (AMD EPYC, Intel Xeon).", "search by a learned potential (OrbMol-v2) plus a model of solvation, 3 runs (14 to 16 atoms): 121 to 433 s each on 16 vCPUs (AMD EPYC).", "relaxation of the lowest candidates by B3LYP-D4 in C-PCM water, in PySCF, 5 runs (3 to 16 atoms): 15 to 212 s each on 4 vCPUs (AMD EPYC).", "vibrations by B3LYP-D4 in C-PCM water, in PySCF, 2 runs (14 to 16 atoms): 137 to 169 s each on 16 vCPUs (AMD EPYC).", "vibrations by B3LYP-D4 in C-PCM water, in PySCF, 3 runs (3 to 16 atoms): 7 to 267 s each on 4 vCPUs (AMD EPYC).", "search by a learned potential (OrbMol-v2) plus a model of solvation, 2 runs (3 to 5 atoms): 10 to 16 s each on 4 vCPUs (AMD EPYC).", "def2-TZVPD single points in PySCF, in four functionals in SMD water, and in ωB97M-V also in C-PCM and a vacuum, 8 runs (32 atoms): 473 to 810 s each on 8 vCPUs (AMD EPYC).", "def2-TZVPD single points in PySCF, in four functionals in SMD water, and in ωB97M-V also in C-PCM and a vacuum, 5 runs (3 to 16 atoms): 18 to 184 s each on 4 vCPUs (AMD EPYC)."]}